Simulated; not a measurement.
{"formula": "SrAu2SnSe4", "space_group": "I222", "property": "point defect", "of": {"defect": "Au on Sr's site"}, "method": {"name": "r²SCAN+rVV10 supercell at one k-point, searched from several starting structures in PBEsol, corrected for its size, and set against HSE06's band edges", "program": "VASP 6.6.1, with our DFT code for the band edges and the permittivity, and pydefect 0.10.1 for the correction"}, "notes": ["Charges from +1 to −3 were calculated, in a supercell of 48 atoms whose images lie 11.4 Å apart. There, at one mean-value k-point, away from Γ, VASP relaxed 15 defect structures with PBEsol, and then, with r²SCAN+rVV10, the best at each charge that the defect held. A relaxation stops, often at its first step in the second functional, once it is predicted to gain under 4 meV more in the first or 8 meV in the second, and that gain is counted. One that runs out of steps may have up to 50 meV left. The size correction (after Kumagai and Oba) uses a static permittivity of 9 to 20 by axis.", "Only the nearest neighbours are listed, so longer bonds may be left out."], "caution": "Some of these results are doubtful; see the notes after them.", "values": {"stable_charges": null, "transition_levels": null, "formation_energy_with_fermi_level_at_valence_band_top_eV": null, "formation_energy_with_fermi_level_in_mid_gap_eV": null}, "structure": {"cell": {"a": 6.806, "b": 7.849, "c": 8.288}, "sites": [["Sr", "2a", 0, 0, 0], ["Au", "4h", 0.5, 0.3105, 0], ["Sn", "2d", 0, 0.5, 0], ["Se", "8k", 0.2136, 0.3077, 0.1776]], "relaxed_in": "r²SCAN+rVV10", "starting_structure": "a calculated one, made by putting other elements into a structure from the Materials Project or the Crystallography Open Database and relaxing it with the learned potential PET-OMat"}, "ground_state": {"method": "r²SCAN+rVV10", "program": "our DFT code", "energy_above_hull_meV_per_atom": 54, "magnetic_order": "none"}, "notes_on_the_results": {"notes": ["The band edges are HSE06's, by our DFT code, 1.3 eV apart. Aligned by the mean electrostatic potential, HSE06's valence-band top lies 0.20 eV below r²SCAN+rVV10's, and its conduction-band bottom 0.21 eV above r²SCAN+rVV10's, whose gap is 0.90 eV with the supercell's settings. These values leave out spin–orbit coupling, which narrows the ground state's gap by 0.03 eV. Unless it is said below, a deep level stays put while those edges move, so its depth changes by that edge's shift.", "The defect's levels aren't settled, since at a charge of −2 and −3 the whole cell rearranged. Started from the same rearrangement, the perfect supercell gains nothing that matters in PBEsol, so the rearrangement is the defect's own, and reaches too far for this cell.", "The study goes on without counting those runs of the defect, so none of the numbers below is settled. That leaves no calculated state at a charge of −2 and −3, though one there may be stable. It may lie far lower, so any formation energy below may be far too high, and any charge beyond those that were calculated is a guess. As the Fermi level rises through the gap, the defect's charge goes from 0 to −1. (0/−1) is shallow: no deeper state of its hole was found, and a hydrogen-like model with a calculated band mass of 0.58 free-electron masses binds it by roughly 0.04 eV.", "At a charge of −1, it has 4 Se at 2.45 to 3.43 Å, where Sr had 8 Se at 3.18 to 3.64 Å (of which 4 Se are now 4.10 to 4.72 Å away), and lies 1.3 Å off the site.", "Formation energy, not settled: 0.23 eV with the Fermi level in mid-gap (0.84 eV at the valence-band top and −0.43 eV at the conduction-band bottom), under the conditions of growth that favour the defect most, with chemical potentials, counted from the elements at 0 K, of 0.00 eV for Au and −4.65 eV for Sr, in equilibrium with elemental Au, solid AuSe from the Materials Project, solid SnSe₂ from the Materials Project and solid Sr₂SnSe₅ from the Materials Project. Where the energy is below zero, the defect would form until it had moved the Fermi level. These energies put the crystal 54 meV per atom above its competing phases of other formulas, so it is taken as level with them, which narrows the chemical potentials' range or fixes them.", "At a charge of −1, −2 and −3 at least one starting structure didn't settle, or rearranged the whole cell, and is left out. Where Au has a partly filled d or f shell, its levels are less sure, since r²SCAN misplaces such a shell.", "These further numbers aren't settled. States at a charge of −2 and −3 aren't counted, since the whole cell rearranged. If they are counted, then by r²SCAN+rVV10's own states, at −1, −2 and −3, (−1/−3) lies 0.24 eV below the conduction-band bottom, and the uncounted state at a charge of −2 misses being stable by 0.09 eV.", "The remaining notes are on the crystal's structure and ground state.", "At its size, the gap in r²SCAN+rVV10 is typically 20 to 40% too narrow, by our tests, and can be under half the real one."], "on_the_method": {"known_error": "This sort of defect wasn't checked systematically, but donors' levels deeper than 0.1 eV were 0.4 eV from measured ones on average, and anion vacancies' 0.6 eV; formation energies were 0.5 eV off for Schottky and Frenkel pairs, nearly all in halides, and a like calculation of neutral oxygen vacancies was 0.8 eV off."}}, "run_times": {"this_property": ["Our DFT code, r²SCAN single point, 2 runs (8 atoms): 11 s (45 k-points) and 18 s (192 k-points) on 4 vCPUs (AMD EPYC).", "Our DFT code, r²SCAN single point with band energies, 2 runs (8 atoms, 108 k-points): 18 s (bands at 8 k-points) and 38 s (bands at 95 k-points) on 4 vCPUs (AMD EPYC).", "Our DFT code, HSE06 single point with band energies (8 atoms, 4×4×4 k-mesh, bands at 1 k-point): 74 s on 16 vCPUs (Intel Xeon).", "Our DFT code, r²SCAN single point with band energies (8 atoms, 108 k-points, bands at 4 k-points): 7 s on 4 vCPUs (AMD EPYC).", "Our DFT code, r²SCAN DFPT Γ-point phonons, permittivity and Born charges with their ground state (8 atoms, 108 k-points, further k-points of its own for the field's response): 93 s on 16 vCPUs (Intel Xeon).", "Our DFT code, r²SCAN DFPT Γ-point phonons with their ground state (8 atoms, 384 k-points): 3.1 min on 16 vCPUs (Intel Xeon).", "pydefect, finite-size charge corrections, 16 runs: 1 to 2 s each on 4 vCPUs (AMD EPYC), summing to 26 s.", "Its runs, timed or not, include those on the perfect crystal, and any on an element, but not those behind its hull of competing phases."]}}